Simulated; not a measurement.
{"formula": "CuHgMn2O6", "space_group": "C2/m", "property": "relaxed structure and formation energy", "method": {"name": "r²SCAN+U (U = 1.7 eV on Mn)", "program": "dft", "known_error": "On oxides and halides with a U in our tests, it missed measured formation enthalpies by 0.03 eV per atom and volumes by 1% on average. Its competing phases and elements may have used any of our builds. Put on one zero, their energies agreed within 0.13 meV per atom in nine of ten, but about one magnetic run in fifty ended in another state."}, "notes": ["A learned potential took the relaxation's first steps, and DFT finished it. No distortion of lower symmetry was looked for, except any that an order of spins or orbitals brings, so the crystal may be unstable against one.", "The values with spin–orbit coupling rest on a further run, with no atom moved and the spins started along c. All the others leave it out.", "The hull is built from a list of measured and predicted phases of these elements, in the same method. Most of those were relaxed by a learned potential and then loosely by DFT, which in a few left the potential's cell as it was.", "The energies of the metals with a U, and of O₂, F₂ and Cl₂, each have a shift that is fitted to measured formation enthalpies.", "A label such as O1 counts that element's sites, in the structure's order.", "Our list of phases has no other structure of this formula, so none was compared.", "r²SCAN binds monovalent Cu in oxides too weakly against divalent Cu and the metal, by about 0.1 eV for each Cu atom in our test against measurement. So it makes Cu₂O unstable against CuO and Cu, though the real one is stable.", "Its gap is called direct or indirect in the zone of the magnetic cell, which is twice as large as the crystal's primitive cell and folds its bands.", "r²SCAN+U can choose the wrong magnetic order, or give one to a crystal that really has none."], "caution": "Some of these results are doubtful; see the notes after them.", "structure": {"cell": {"a": 14.701, "b": 2.892, "c": 7.208, "beta": 110.77}, "sites": [["Cu", "2a", 0, 0, 0], ["Hg", "2c", 0, 0, 0.5], ["Mn", "4i", 0.337, 0, 0.1181], ["O", "4i", 0.14, 0, 0.6942], ["O", "4i", 0.1977, 0, 0.0669], ["O", "4i", 0.4653, 0, 0.1401]], "relaxed_in": "r²SCAN+U (U = 1.7 eV on Mn)", "before_relaxation": {"source": "a calculated one, made by putting other elements into a structure from the Materials Project or the Crystallography Open Database and relaxing it with the learned potential PET-OMat", "space_group": "C2/m", "cell": {"a": 15.156, "b": 2.943, "c": 7.29, "beta": 110.91}, "sites": [["Cu", "2a", 0, 0, 0], ["Hg", "2c", 0, 0, 0.5], ["Mn", "4i", 0.3364, 0, 0.116], ["O", "4i", 0.1383, 0, 0.6944], ["O", "4i", 0.1998, 0, 0.0693], ["O", "4i", 0.4643, 0, 0.1307]]}}, "values": {"formation_energy_eV_per_atom": -1.337, "energy_above_hull_meV_per_atom": 33, "band_gap_eV": 0.77, "gap_is_direct": false, "least_direct_gap_eV": 1.14, "density_g_per_cm3": 5.45, "volume_Å3_per_atom": 14.33, "magnetic_order": "antiferromagnetic", "kind_of_order_is_decided_in_this_method": true, "net_moment_μB_per_formula_unit": 0.0, "formation_energy_with_spin_orbit_eV_per_atom": -1.338, "band_gap_with_spin_orbit_eV": 0.76, "dimensions_of_bonding": 3, "is_polar": false, "nearest_neighbours_Å": {"Mn–O": 1.84, "Cu–O": 1.93, "Hg–O": 2.04}, "neighbours": {"Cu": "6 O (4 at 1.93 and 2 at 2.77 Å) [CuO₄ square, angles 83 to 97°]", "Hg": "6 O (2 at 2.04 and 4 at 2.85 Å, the nearest two 180° apart) and 2 Hg at 2.89 Å", "Mn": "6 O at 1.84 to 1.95 Å [MnO₆ octahedron, angles 82 to 98°]", "O1": "2 Mn at 1.93 Å and 1 Hg at 2.04 Å", "O2": "3 Mn (2 at 1.91 and 1 at 1.95 Å) and 1 Cu at 2.77 Å", "O3": "1 Mn at 1.84 Å, 2 Cu at 1.93 Å and 2 Hg at 2.85 Å"}, "shortest_distances_of_other_pairs_Å": {"Cu–Cu": 2.89, "Mn–Mn": 2.89, "Cu–Mn": 3.16, "Hg–Mn": 3.28, "Cu–Hg": 3.6}, "lowest_mixture_of_other_formulas": [{"formula": "Hg2Mn3O8", "space_group": "C2/m", "share_of_atoms": 0.65, "formation_energy_eV_per_atom": -1.423, "structure_is_by_analogy": true}, {"formula": "CuO", "space_group": "C2/c", "share_of_atoms": 0.2, "formation_energy_eV_per_atom": -0.845, "structure_is_from": "the Materials Project"}, {"formula": "MnO2", "space_group": "P4_2/mnm", "share_of_atoms": 0.15, "formation_energy_eV_per_atom": -1.836, "structure_is_from": "the Materials Project"}], "energy_above_that_mixture_meV_per_atom": 33}, "notes_on_the_results": {"notes": ["Through its 6 O, Cu shares edges with 2 Cu, 2 Hg and 4 Mn, and corners with 4 Hg and 2 Mn. Through its 6 O, Hg shares edges with 2 Cu, 2 Hg and 4 Mn, and corners with 4 Cu. Through its 6 O, Mn shares edges with 2 Cu, 2 Hg and 4 Mn, and a corner with 1 Cu.", "The formation energy is relative to fcc Cu, solid Hg, Mn's fitted energy and O₂'s fitted energy.", "Occupations of the d shells' natural orbitals, out of 1 for each spin, with U = 1.7 eV on Mn: Mn, majority 0.99 × 3, 0.52, 0.49 and minority 0.33, 0.31, 0.13 × 2, 0.10.", "The crystal has moments on Cu, which has no U, and in our tests on such compounds the gap in r²SCAN+U was typically a third of HSE06's."]}, "run_times": {"relaxation_and_ground_state": ["r²SCAN+U single point, 16 runs (10 atoms): from 13 s (108 k-points, spin-polarised, light settings) to 43 s (64 k-points, spin-polarised) on 4 vCPUs (Intel Xeon), summing to 6.1 min.", "r²SCAN+U single point, 22 runs (spin-polarised): from 7 s (20 atoms, 54 k-points, light settings) to 26 s (20 atoms, 60 k-points, light settings) on 16 vCPUs, summing to 5.5 min.", "r²SCAN+U search for the lowest filling of the orbitals (10 atoms, 15 k-points, spin-polarised, light settings): 34 s on 4 vCPUs (Intel Xeon).", "r²SCAN+U relaxation, 4 runs (spin-polarised, 7 steps): from 25 s to 32 s (both of those: 20 atoms, 80 k-points) on 16 vCPUs, summing to 1.9 min.", "r²SCAN+U single point with band energies, 4 runs (20 atoms, spin-polarised): from 14 s (54 k-points, bands at 13 k-points) to 70 s (150 k-points, bands at 146 k-points) on 16 vCPUs (Intel Xeon), summing to 2.3 min.", "r²SCAN+U+SOC single point with band energies (20 atoms, 54 k-points, bands at 13 k-points): 60 s on 16 vCPUs (Intel Xeon).", "Together these used 3.3 vCPU-hours."]}}